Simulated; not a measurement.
{"material": "amorphous SiO₂/largely crystalline HfO₂ with an oxide layer of 50% Sr and 50% Ti", "family": "dipole layers between amorphous silica and largely crystalline hafnia", "design": {"dopant": "Sr", "codopant": "Ti", "share": 50}, "added_cations_1e14_per_cm2": {"Sr": 3.63, "Ti": 3.63}, "method": "Learned potentials made this structure. NEP89 quenched the two films, and PET-MAD relaxed them, and then, with every mass set to 25 u, melted the middle of the stack at 5000 K, held it at 3200 K for 4.5 ps, cooled it to 1400 K in 9 ps and then to 100 K, and relaxed it. r²SCAN at 500 eV (PAW, Γ point, dipole correction) then relaxed it for up to 12 steps, towards 0.12 eV/Å. Atoms tagged 0 stayed where the potentials put them, and those tagged 2 moved as one body. The undoped stacks' and crystalline oxides' values were calculated beforehand in the DFT code, with the same PAW files. A threshold shift is the vacuum step of a blank, which is the same stack with a layer of HfO₂, less this stack's.", "check_against_measurements": "This method missed its check: for six elements, differences between mean shifts were 0.32 V off, where 0.25 was allowed and predicting no change gives 0.44. That supports a large change's direction, and not its size. The other quantities are unchecked. Measured with Sr alone, in other stacks: the most negative of five caps of unknown dose (Kirsch et al., Applied Physics Letters, 2008), whose shifts were 0.25 to 0.6 V in size (Sivasubramani et al., VLSI Symposium 2007). Measured with Ti alone, in other stacks: about +0.25 V for 1 nm of its oxide (Maeng et al., Applied Physics Letters 96, 082905, 2010).", "limits": "There is no silicon channel, gate metal or fixed charge, and the layer was put at the interface by hand. The potentials have no explicit long-range electrostatics. PET-MAD's energies favour large dipoles more than r²SCAN's do, so it probably exaggerates differences between layers. The slab's free faces can set its gap. The melt's height is fixed by an assumed volume for each oxide, which the added thickness mostly repeats.", "note": "This is one small glass. Its step scatters from glass to glass by 0.6 to 1.2 V, depending on the layer, so only the mean of many is a prediction. A state's shares are as the DFT code divides it among the atoms, and another division would give other shares.", "zero_of_the_shifts": "The blank only adds HfO₂ to HfO₂, which should shift nothing, yet its vacuum step lies 0.26 ± 0.05 V from that of the stack with no layer, for an unknown cause. So the zero of these shifts is unsure by about that much, and those from the blank were mostly more negative than the measured ones.", "threshold_shift_of_all_cells_V": {"mean": -0.597, "standard_error": 0.075, "cells": 128, "mean_from_the_stack_with_no_layer": -0.332}, "r2SCAN": {"vacuum_step_hafnia_less_silica_eV": -0.771, "slab_gap_eV": 3.509, "highest_filled_state_shares": {"O": 0.95, "Si": 0.0, "Hf": 0.04, "Ti": 0.0, "Sr": 0.0}, "lowest_empty_state_shares": {"O": 0.2, "Si": 0.0, "Hf": 0.05, "Ti": 0.75, "Sr": 0.0}, "threshold_shift_V": -1.006, "largest_force_left_eV_per_angstrom": 0.095, "dopants": {"Sr": {"effective_coordination_number": 6.11, "oxygen_bond_angstrom": 2.589, "share_of_its_oxygens_on_Si": 0.67, "share_of_its_oxygens_on_Hf": 0.43}, "Ti": {"effective_coordination_number": 4.78, "oxygen_bond_angstrom": 1.897, "share_of_its_oxygens_on_Si": 0.22, "share_of_its_oxygens_on_Hf": 0.78}}, "Si_O_Si_bridges": 43, "oxygens_on_one_Si": 11, "O_O_bonds": 0}, "structure_from_the_learned_potentials": {"cell_angstrom": [10.5, 10.5, 29.0], "elements": "O O Si O Si Si Si O O O O Si O O O O O O O Si O Si O Si O Si Si O O Si O Si O O O O O Si O O Si O Si Si O O Si O O O O Si Si O O O Si O Si O O O O O O O O Si O Si Si O O O O O Hf O O Hf Hf Hf O O Hf O O O O O Hf O O Hf Hf Hf Hf O O O O O Hf O Hf O O O Hf O O O O O O O Hf Hf Hf Hf Hf O Hf Hf O O O O O O Hf O O Hf O O O Hf O O Hf O O O O Ti Sr O Sr Sr O O Sr O O O O O Ti O O Ti Ti O", "tags": "10101110010010010110101010010010010000111011101000000100111001110110001011212111111121122221121212111121122121122222111111212111111121111221111111111111111111111111", "positions_angstrom": [[3.736, 1.213, 9.824], [4.858, 1.587, 7.514], [5.186, 7.167, 9.307], [4.294, 5.002, 6.592], [7.537, 5.338, 12.732], [4.273, 2.173, 13.626], [1.521, 0.047, 13.065], [9.667, 4.363, 5.997], [8.791, 8.791, 8.14], [8.484, 9.898, 13.785], [9.619, 6.216, 7.66], [8.195, 3.984, 6.618], [4.534, 6.61, 10.677], [8.882, 0.385, 5.046], [7.023, 5.058, 6.261], [9.785, 3.306, 10.47], [2.601, 3.229, 5.781], [4.703, 1.874, 12.075], [7.219, 2.679, 10.396], [2.325, 1.642, 5.882], [1.501, 1.046, 14.4], [7.65, 1.052, 5.891], [3.791, 9.136, 11.289], [9.894, 7.629, 8.397], [5.812, 0.032, 11.146], [5.708, 5.776, 6.849], [1.197, 8.036, 6.121], [0.101, 5.485, 11.79], [0.794, 8.129, 7.718], [0.125, 5.529, 6.566], [6.249, 8.345, 9.659], [8.999, 10.402, 8.146], [2.305, 1.253, 7.485], [9.964, 7.881, 12.552], [0.942, 1.291, 5.139], [7.701, 0.554, 7.443], [5.988, 5.991, 8.437], [3.509, 1.893, 8.392], [8.174, 9.378, 11.301], [0.071, 10.385, 12.307], [4.354, 7.729, 11.966], [0.524, 9.231, 5.268], [6.564, 9.094, 11.097], [4.088, 0.373, 11.264], [8.56, 4.018, 12.722], [8.339, 3.732, 8.214], [10.012, 3.947, 11.946], [3.242, 3.494, 8.401], [4.696, 9.592, 6.958], [5.389, 7.23, 6.188], [7.774, 2.646, 5.839], [4.857, 0.524, 6.256], [4.173, 8.086, 6.865], [8.131, 6.277, 11.498], [3.883, 7.493, 8.359], [3.593, 0.827, 5.273], [8.561, 2.653, 9.544], [10.451, 2.764, 15.751], [9.671, 6.757, 11.403], [1.544, 5.079, 7.226], [6.196, 0.616, 5.358], [7.07, 8.876, 16.542], [3.082, 3.224, 13.731], [10.048, 7.38, 9.973], [0.556, 6.672, 5.5], [9.094, 1.053, 9.35], [2.594, 0.62, 12.023], [10.387, 0.167, 5.626], [2.803, 8.039, 6.005], [2.924, 4.26, 6.996], [9.3, 9.386, 12.521], [10.269, 0.291, 7.236], [4.749, 2.754, 21.024], [8.337, 1.061, 21.087], [5.934, 4.556, 22.131], [1.968, 9.28, 13.964], [1.659, 6.302, 23.108], [4.944, 6.32, 20.551], [1.97, 4.334, 15.845], [1.881, 10.076, 19.219], [5.987, 9.495, 18.128], [3.291, 3.656, 17.348], [9.329, 10.345, 17.187], [8.512, 7.775, 21.097], [9.344, 1.054, 22.885], [1.538, 3.172, 18.183], [7.292, 1.0, 15.361], [5.932, 1.055, 22.138], [8.13, 2.803, 23.232], [2.989, 8.054, 23.069], [6.822, 6.308, 21.512], [6.065, 4.832, 12.46], [10.137, 5.651, 15.493], [1.659, 9.799, 23.111], [3.8, 7.982, 21.147], [6.823, 2.805, 21.513], [7.497, 2.955, 17.96], [8.128, 6.298, 23.228], [6.808, 3.507, 19.622], [10.423, 9.069, 19.15], [2.484, 9.758, 21.268], [3.214, 0.999, 19.369], [9.346, 4.554, 22.873], [6.498, 5.986, 16.692], [8.356, 6.432, 16.04], [2.985, 1.052, 23.059], [10.408, 2.796, 22.169], [8.522, 4.465, 17.067], [6.823, 9.806, 21.516], [8.556, 4.757, 21.088], [2.526, 6.309, 21.287], [8.128, 9.8, 23.238], [10.407, 6.301, 22.172], [10.406, 9.8, 22.181], [5.932, 8.056, 22.139], [0.619, 4.549, 23.945], [3.912, 4.576, 21.205], [3.987, 0.954, 21.205], [2.873, 10.284, 15.661], [9.251, 6.356, 19.728], [0.087, 4.333, 16.91], [9.549, 8.301, 15.664], [9.344, 8.054, 22.881], [9.171, 0.262, 19.181], [2.987, 4.556, 23.057], [5.514, 3.362, 17.116], [6.716, 1.053, 17.892], [2.151, 3.106, 21.133], [3.812, 5.752, 17.012], [2.843, 8.257, 19.237], [5.452, 1.531, 16.139], [5.004, 9.752, 20.451], [0.619, 1.054, 23.954], [5.527, 5.751, 18.398], [5.054, 7.712, 18.244], [3.964, 4.457, 19.128], [9.208, 7.116, 17.889], [1.658, 2.801, 23.106], [0.618, 8.048, 23.953], [7.483, 9.619, 19.572], [0.534, 2.978, 19.852], [1.293, 7.208, 17.168], [0.483, 0.939, 19.944], [10.458, 4.858, 19.146], [0.495, 3.195, 12.946], [1.332, 2.917, 14.565], [7.241, 1.678, 12.781], [4.615, 10.299, 16.91], [5.183, 3.9, 10.526], [1.453, 6.96, 14.396], [7.597, 6.095, 14.161], [7.261, 6.208, 19.478], [5.063, 5.464, 14.657], [3.376, 8.281, 15.903], [9.268, 2.308, 18.746], [5.554, 2.82, 14.41], [3.338, 1.912, 16.363], [5.947, 8.137, 12.267], [10.461, 8.504, 17.286], [1.56, 9.898, 17.195], [4.304, 0.68, 14.364], [3.144, 7.448, 17.441], [8.258, 9.965, 15.71], [3.645, 6.956, 13.142]]}, "structure_after_r2SCAN": {"cell_angstrom": [10.5, 10.5, 29.0], "elements": "O O Si O Si Si Si O O O O Si O O O O O O O Si O Si O Si O Si Si O O Si O Si O O O O O Si O O Si O Si Si O O Si O O O O Si Si O O O Si O Si O O O O O O O O Si O Si Si O O O O O Hf O O Hf Hf Hf O O Hf O O O O O Hf O O Hf Hf Hf Hf O O O O O Hf O Hf O O O Hf O O O O O O O Hf Hf Hf Hf Hf O Hf Hf O O O O O O Hf O O Hf O O O Hf O O Hf O O O O Ti Sr O Sr Sr O O Sr O O O O O Ti O O Ti Ti O", "tags": "10101110010010010110101010010010010000111011101000000100111001110110001011212111111121122221121212111121122121122222111111212111111121111221111111111111111111111111", "positions_angstrom": [[3.696, 1.184, 9.79], [4.858, 1.587, 7.514], [5.172, 7.163, 9.307], [4.294, 5.002, 6.592], [7.4, 5.405, 12.645], [4.086, 2.254, 13.514], [1.371, 0.091, 12.939], [9.667, 4.363, 5.997], [8.791, 8.791, 8.14], [8.36, 10.066, 13.676], [9.619, 6.216, 7.66], [8.195, 3.984, 6.618], [4.491, 6.627, 10.663], [8.882, 0.385, 5.046], [7.023, 5.058, 6.261], [9.708, 3.356, 10.459], [2.601, 3.229, 5.781], [4.586, 1.919, 12.0], [7.16, 2.66, 10.348], [2.325, 1.642, 5.882], [1.299, 1.079, 14.277], [7.65, 1.052, 5.891], [3.701, 9.161, 11.259], [9.894, 7.629, 8.397], [5.722, 0.06, 11.144], [5.708, 5.776, 6.849], [1.197, 8.036, 6.121], [-0.003, 5.546, 11.807], [0.794, 8.129, 7.718], [0.125, 5.529, 6.566], [6.192, 8.374, 9.632], [8.999, 10.402, 8.146], [2.305, 1.253, 7.485], [9.806, 7.944, 12.546], [0.942, 1.291, 5.139], [7.701, 0.554, 7.443], [5.988, 5.991, 8.437], [3.509, 1.893, 8.392], [8.08, 9.395, 11.219], [-0.052, 10.429, 12.15], [4.268, 7.76, 11.929], [0.524, 9.231, 5.268], [6.473, 9.129, 11.071], [4.005, 0.388, 11.241], [8.443, 4.106, 12.686], [8.339, 3.732, 8.214], [9.899, 4.011, 11.926], [3.242, 3.494, 8.401], [4.696, 9.592, 6.958], [5.389, 7.23, 6.188], [7.774, 2.646, 5.839], [4.857, 0.524, 6.256], [4.173, 8.086, 6.865], [8.028, 6.326, 11.413], [3.883, 7.493, 8.359], [3.593, 0.827, 5.273], [8.525, 2.649, 9.534], [10.236, 2.833, 15.627], [9.571, 6.814, 11.39], [1.544, 5.079, 7.226], [6.196, 0.616, 5.358], [6.797, 8.989, 16.455], [2.897, 3.304, 13.596], [10.039, 7.41, 9.976], [0.556, 6.672, 5.5], [9.094, 1.065, 9.341], [2.483, 0.657, 11.938], [10.387, 0.167, 5.626], [2.803, 8.039, 6.005], [2.924, 4.26, 6.996], [9.174, 9.464, 12.448], [10.269, 0.291, 7.236], [4.458, 2.926, 20.885], [8.032, 1.236, 20.946], [5.626, 4.73, 21.994], [1.786, 9.315, 13.836], [1.351, 6.476, 22.971], [4.638, 6.487, 20.424], [1.72, 4.447, 15.718], [1.589, 10.229, 19.088], [5.7, 9.62, 18.019], [3.013, 3.783, 17.242], [9.05, 10.479, 17.061], [8.204, 7.944, 20.968], [9.036, 1.228, 22.749], [1.254, 3.33, 18.077], [6.982, 1.046, 15.24], [5.624, 1.23, 22.002], [7.822, 2.978, 23.096], [2.68, 8.228, 22.933], [6.514, 6.482, 21.376], [5.954, 4.84, 12.361], [9.898, 5.772, 15.396], [1.351, 9.974, 22.975], [3.501, 8.15, 21.024], [6.514, 2.979, 21.377], [7.202, 3.106, 17.833], [7.82, 6.472, 23.092], [6.509, 3.694, 19.477], [10.141, 9.214, 19.028], [2.182, 9.928, 21.133], [2.908, 1.17, 19.231], [9.038, 4.728, 22.736], [6.245, 6.103, 16.594], [8.114, 6.542, 15.928], [2.676, 1.226, 22.922], [10.099, 2.97, 22.033], [8.247, 4.555, 16.884], [6.514, 9.98, 21.38], [8.232, 4.933, 20.962], [2.215, 6.483, 21.155], [7.82, 9.974, 23.102], [10.098, 6.475, 22.036], [10.098, 9.974, 22.044], [5.624, 8.23, 22.003], [0.311, 4.723, 23.809], [3.614, 4.743, 21.079], [3.677, 1.136, 21.07], [2.624, 10.362, 15.543], [8.962, 6.51, 19.618], [-0.196, 4.413, 16.776], [9.259, 8.406, 15.556], [9.036, 8.228, 22.745], [8.881, 0.41, 19.049], [2.678, 4.73, 22.921], [5.208, 3.494, 16.994], [6.429, 1.202, 17.77], [1.858, 3.257, 21.004], [3.534, 5.881, 16.893], [2.55, 8.408, 19.113], [5.174, 1.648, 16.04], [4.705, 9.923, 20.305], [0.311, 1.228, 23.818], [5.248, 5.895, 18.278], [4.77, 7.848, 18.121], [3.679, 4.604, 19.01], [8.943, 7.237, 17.771], [1.35, 2.975, 22.969], [0.31, 8.222, 23.816], [7.196, 9.777, 19.447], [0.233, 3.122, 19.733], [1.018, 7.336, 17.037], [0.187, 1.09, 19.805], [10.127, 4.986, 19.019], [0.353, 3.205, 12.899], [1.188, 2.958, 14.52], [7.113, 1.794, 12.782], [4.323, 10.435, 16.822], [5.131, 3.896, 10.438], [1.3, 6.984, 14.317], [7.389, 6.189, 14.053], [6.97, 6.388, 19.346], [4.881, 5.474, 14.566], [3.131, 8.375, 15.797], [8.967, 2.453, 18.614], [5.343, 2.914, 14.324], [3.028, 2.053, 16.204], [5.856, 8.173, 12.242], [10.187, 8.618, 17.168], [1.291, 10.022, 17.06], [4.081, 0.774, 14.277], [2.867, 7.57, 17.336], [7.993, 10.054, 15.6], [3.53, 6.994, 13.091]]}, "run_times": ["melt and quench of 2 cells with the learned potential PET-MAD, 64 runs (164 atoms): 2,207 to 5,026 s each on 4 vCPUs (AMD EPYC, Intel Xeon).", "r²SCAN relaxation, 128 runs (164 atoms): 118 to 1,129 s each on 16 vCPUs (AMD EPYC, Intel Xeon).", "HSE06 single point, 4 runs (164 atoms): 443 to 894 s each on 16 vCPUs (AMD EPYC, Intel Xeon)."]}